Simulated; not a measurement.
{"formula": "Mg4Pt2GaAl", "space_group": "P-6m2", "property": "electric field gradients and quadrupole couplings", "method": {"name": "r²SCAN", "program": "dft", "known_error": "These runs use's own PAW data, which differ from the ground state's."}, "notes": ["The gradients are for atoms at rest. Vzz is the tensor's principal value of largest size. A coupling is the size of eQVzz/h, for the isotope's tabulated quadrupole moment Q (Stone, IAEA, INDC(NDS)-0833, 2021). A site's number counts its element's sites in the structure's order.", "Spin–orbit coupling is left out, which can move the gradients at and beside Pt. In our tests it moved some heavy elements' by next to nothing, and Bi's in Bi₂Se₃ by over half."], "caution": "Some of these results are doubtful; see the notes after them.", "structure": {"cell": {"a": 4.354, "c": 8.624}, "sites": [["Mg", "2g", 0, 0, 0.332], ["Mg", "2h", "1/3", "2/3", 0.1676], ["Pt", "1a", 0, 0, 0], ["Pt", "1d", "1/3", "2/3", 0.5], ["Ga", "1e", "2/3", "1/3", 0], ["Al", "1f", "2/3", "1/3", 0.5]], "relaxed_in": "r²SCAN", "starting_structure": "a calculated one from the Open Quantum Materials Database"}, "values": {"sites": {"Mg1": {"Vzz_1e21_V_per_m2": -0.77, "asymmetry": 0.0, "isotope": "25Mg", "quadrupole_coupling_size_MHz": 3.69, "highest_NQR_line_MHz": 1.11}, "Mg2": {"Vzz_1e21_V_per_m2": -0.7, "asymmetry": 0.0, "isotope": "25Mg", "quadrupole_coupling_size_MHz": 3.37, "highest_NQR_line_MHz": 1.01}, "Pt1": {"Vzz_1e21_V_per_m2": -5.95, "asymmetry": 0.0, "Vzz_axis": "along c"}, "Pt2": {"Vzz_1e21_V_per_m2": -5.64, "asymmetry": 0.0, "Vzz_axis": "along c"}, "Ga": {"Vzz_1e21_V_per_m2": 14.8, "asymmetry": 0.0, "isotope": "69Ga", "quadrupole_coupling_size_MHz": 61.3, "highest_NQR_line_MHz": 30.7}, "Al": {"Vzz_1e21_V_per_m2": 5.44, "asymmetry": 0.0, "isotope": "27Al", "quadrupole_coupling_size_MHz": 19.3, "highest_NQR_line_MHz": 5.79}}}, "ground_state": {"method": "r²SCAN", "program": "dft", "energy_above_hull_meV_per_atom": 0, "magnetic_order": "none"}, "notes_on_the_results": {"notes": ["At Pt2, a coarser mesh of k-points changes the gradient by 5%.", "By Löwdin's projections in the DFT code, Pt1's d orbitals hold 9.23 electrons, and dxy + dx²−y² − (dxz + dyz)/2 − dz² is −0.09, with z along the axis of Vzz; Pt2's d orbitals hold 9.26 electrons, and dxy + dx²−y² − (dxz + dyz)/2 − dz² is −0.08, with z along the axis of Vzz. These counts move charge from anions to cations, so they compare only between sites with like neighbours, and to about 0.03 electron. A positive imbalance makes Vzz more positive, but uneven p orbitals, which aren't counted, often outweigh it.", "The gradient at Pt1 and Pt2 is what is left of large parts that cancel.", "At Mg1, Mg2, Ga and Al, a coarser mesh of k-points may change the gradient by up to a quarter, or by 0.04 × 10²¹ V/m² where it is small.", "We haven't compared a gradient at Pt1 and Pt2 with measurement, so the known error doesn't cover it."]}, "run_times": {"this_property": ["r²SCAN single point with electric field gradients (8 atoms, 3,610 k-points): 67 s on 4 vCPUs (Intel Xeon).", "r²SCAN single point with electric field gradients on a coarser k-mesh as a check (8 atoms, 1,800 k-points): 62 s on 4 vCPUs (Intel Xeon).", "r²SCAN single point (8 atoms, 726 k-points): 21 s on 4 vCPUs (AMD EPYC).", "Together these used 10 vCPU-minutes."]}}